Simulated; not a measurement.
{"formula": "IrSb3", "space_group": "Im-3", "property": "relaxed structure and ground state", "method": {"name": "OFR2", "program": "VASP 6.6.1", "in_general": "The crystal is relaxed with density functional theory in VASP, a plane-wave PAW code, using OFR2, a meta-GGA functional that takes the density's Laplacian in place of the orbitals' kinetic energy, with spin. DFT starts from a learned potential's guess (PET-MAD or PET-OMat) where that lies near the starting structure, and from the starting structure too where the guess goes far. A few collinear magnetic orders are tried wherever a moment survives, and the relaxation keeps the starting symmetry unless such an order lowers it. All this is at 0 K, for perfectly ordered crystals, without zero-point energy, spin–orbit coupling, a Hubbard U or long-range dispersion forces. VASP gives the energies, forces and stresses, and our own optimiser moves the atoms and the cell, with the stress corrected for the finite cutoff. In our tests 14 of 17 magnets with up to four atoms gave a result, for 4 to 38 core-hours each, and most larger ones hadn't after three hours on 16 CPUs.", "caveats": ["In our tests this functional took one or more elements, which it isn't run on, to energies that seem too low by over 0.1 eV per atom. A compound could do the same."]}, "structure": {"cell": {"a": 9.275}, "sites": [["Ir", "8c", 0.25, 0.25, 0.25], ["Sb", "24g", 0, 0.1534, 0.3398]], "relaxed_in": "OFR2", "starting_structure": "a measured one from the Crystallography Open Database", "before_relaxation": {"space_group": "Im-3", "cell": {"a": 9.249}, "sites": [["Ir", "8c", 0.25, 0.25, 0.25], ["Sb", "24g", 0, 0.157, 0.343]]}}, "values": {"volume_Å3_per_atom": 24.93, "density_g_per_cm3": 9.28, "formation_energy_eV_per_atom": -0.373, "band_gap_eV": 0.26, "least_direct_gap_eV": 0.26, "magnetic_order": "none"}, "measured": ["Measured at an unlisted temperature: a = 9.249 Å (Kjekshus and Pedersen, Acta Crystallographica 14, 1065, 1961; COD 2310426). The relaxed volume is 0.8% larger. In the measured cell, the relaxed fractional coordinates put every atom within 0.05 Å of its measured place."], "notes_on_the_results": {"notes": ["Relaxed IrSb₃: space group Im-3, 16 atoms in the primitive cell, 24.93 Å³ per atom, 9.28 g/cm³", "Neighbours: Ir has 6 Sb at 2.62 Å [octahedron, angles 85 to 95°]. Sb has 2 Ir at 2.62 Å and 2 Sb at 2.85 and 2.97 Å.", "Formation energy: −0.373 eV per atom, from fcc Ir (space group Fm-3m) and rhombohedral Sb (space group R-3m).", "Magnetism: no moments survive from a start with parallel spins.", "Band gap (OFR2): 0.26 eV, direct, at Γ."]}, "run_times": {"this_calculation": ["VASP, OFR2 single point (16 atoms, 3×3×3 k-mesh, spin-polarised, light settings): 5.2 min on 4 vCPUs (Intel Xeon).", "VASP, OFR2 single point (16 atoms, 4×4×4 k-mesh): 6.0 min on 16 vCPUs (AMD EPYC).", "The learned potential PET-OMat, finite-difference Hessian to precondition DFT's relaxation (16 atoms): 10 s on 4 vCPUs (AMD EPYC).", "VASP, OFR2 relaxation (16 atoms, 3×3×3 k-mesh, 3 steps): 5.5 min on 16 vCPUs (AMD EPYC).", "VASP, OFR2 single point with band energies (16 atoms, 4×4×4 k-mesh, bands at 27 k-points): 22 min on 16 vCPUs (AMD EPYC).", "Together these used 9.3 vCPU-hours."]}}